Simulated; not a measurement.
{"formula": "Y2Co2SnGeC", "space_group": "Cm", "property": "orbital make-up of the electronic states", "method": {"name": "r²SCAN, with Löwdin's projections of the states", "program": "our DFT code", "known_error": "In our tests on 61 crystals, our DFT code and VASP agreed within 0.05 eV on a centre and 1 point on a share nine times in ten, but another choice of orbitals often changes a share by 10 to 60% of itself, and typically moves a centre by 0.1 eV, or by 0.3 for an early metal's d and 0.7 for a metal's p."}, "notes": ["Our DFT code projects the states on free atoms' orbitals, made orthogonal by Löwdin's method, and our own script averages over energy, so counts and shares are approximate.", "A shell's centre is the mean energy of the middle 80% of its filled states, over all its element's atoms, and its marks are the means around their 10% and 90% points. Its count includes its share of the bonds, so a formally empty shell has one too.", "Energies are from the Fermi level, and states are counted down to −12 eV, or −17 for Y 4d, Sn 5s, Sn 5p, Ge 4s, Ge 4p and C 2p. A shell may have gaps between its marks, so its centre is a mean and needn't be a level. Weight in a distant band can pull a mark far out, and the centre too.", "Densities of states are of both spins, and are converged to about 5%, except beside narrow peaks and in dips. Those at the Fermi level are averaged over about 0.1 eV, so beside a steep edge they take in its tail.", "The rest of the states lies in shells that aren't named, such as most elements' outer s, or in no orbital, as between the atoms. Most metals' empty p shells aren't projected on, so their neighbours' counts and shares take in part of that weight.", "The d shell of Y is wide enough to take in part of the neighbours' states, so its weight in the filled states and at the Fermi level can be too high.", "These states are calculated without spin–orbit coupling, which would split Sn 5p.", "The remaining notes are on the crystal's structure and ground state.", "r²SCAN puts the magnetic metals Cr, Fe and Co too low in energy beside many of their compounds, so one that has been made can seem unstable, most of all where that element is among its competing phases.", "r²SCAN can give a metal moments that are too large, or that the real one lacks, and can choose the wrong order."], "structure": {"cell": {"a": 11.034, "b": 3.998, "c": 7.015, "beta": 128.4}, "sites": [["Y", "2a", 0, 0, 0], ["Y", "2a", 0.1111, 0, 0.5681], ["Co", "2a", 0.3605, 0, 0.1815], ["Co", "2a", 0.7303, 0, 0.3377], ["Sn", "2a", 0.3936, 0, 0.577], ["Ge", "2a", 0.72, 0, 0.9863], ["C", "2a", 0.5489, 0, 0.2724]], "relaxed_in": "r²SCAN", "starting_structure": "a calculated one from the Open Quantum Materials Database"}, "values": {"filled_shells": {"Y 4d": {"electrons_per_atom": 2.1, "centre_eV": null, "lower_mark_eV": null, "upper_mark_eV": -0.4}, "Co 3d": {"electrons_per_atom": 7.8, "centre_eV": -2.35, "lower_mark_eV": -4.5, "upper_mark_eV": -0.8}, "Sn 5s": {"electrons_per_atom": 1.3, "centre_eV": -8.09, "lower_mark_eV": -9.8, "upper_mark_eV": -4.5}, "Sn 5p": {"electrons_per_atom": 3.0, "centre_eV": -3.02, "lower_mark_eV": -5.7, "upper_mark_eV": -1.0}, "Ge 4s": {"electrons_per_atom": 1.4, "centre_eV": -9.13, "lower_mark_eV": -10.0, "upper_mark_eV": -5.3}, "Ge 4p": {"electrons_per_atom": 3.1, "centre_eV": -3.17, "lower_mark_eV": -5.5, "upper_mark_eV": -1.2}, "C 2p": {"electrons_per_atom": 3.3, "centre_eV": -4.22, "lower_mark_eV": -5.3, "upper_mark_eV": -1.8}}, "states_at_the_fermi_level_per_eV_per_atom": 0.46, "mean_states_per_eV_per_atom_in_ranges_from_the_fermi_level": {"−1.5 to 0 eV": 0.64, "−0.3 to 0 eV": 0.51, "0 to 0.3 eV": 0.47, "0 to 1.5 eV": 0.54}, "shares_at_the_fermi_level_percent": {"Co 3d": 42, "Y 4d": 32, "Sn 5p": 8, "Ge 4p": 7, "C 2p": 5, "Ge 4s": 1, "Sn 5s": 1, "the rest": 4}, "states_at_the_fermi_level_per_eV_per_atom_of_its_element": {"Y 4d": 0.51, "Co 3d": 0.68, "Sn 5s": 0.017, "Sn 5p": 0.26, "Ge 4s": 0.021, "Ge 4p": 0.22, "C 2p": 0.17}}, "ground_state": {"method": "r²SCAN", "program": "our DFT code", "energy_above_hull_meV_per_atom": 41, "magnetic_order": "antiferromagnetic"}, "notes_on_the_results": {"notes": ["Part of Y 4d lies far down, among the s bands, which pull its lower mark down to −8.4 eV, and can pull its centre too, which comes out at −2.81 eV, so neither is given as a value.", "Within 1.5 eV of the Fermi level the density of states, per eV and atom and averaged over about 0.1 eV, is highest (0.99) at the lower end of that range. Within 1.5 eV of the Fermi level it is lowest (0.29) at the upper end of that range."]}, "run_times": {"this_property": ["Our DFT code, r²SCAN single point with density of states (28 atoms, 5×5×5 k-mesh, 648-point k-mesh for the density of states, spin-polarised): 14 min on 16 vCPUs (AMD EPYC)."]}}